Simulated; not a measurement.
{"formula": "Sc2Co3Pd", "space_group": "P6_3/mmc", "property": "Bader charges", "method": {"name": "r²SCAN, with Bader's analysis of the density", "program": "our DFT code", "known_error": "In our tests on over 100 crystals, our DFT code's and VASP's mean charges of an element differed by 0.01 e in the median, and by about 0.3 e at most, in perchlorates, where our DFT code's match a calculation with all the electrons."}, "notes": ["A Bader charge is not an oxidation state: in a salt it's usually smaller, and in an alloy it also counts how the atoms share the space.", "Our own script averages the atoms' charges, and gives any maximum of the density on a bond between two like atoms of a non-metal or metalloid to those atoms.", "Electrons between the atoms, as in an electride, count as an atom's unless the density has a maximum there.", "The remaining notes are on the crystal's structure and ground state.", "r²SCAN puts the magnetic metals Cr, Fe and Co too low in energy beside many of their compounds, so one that has been made can seem unstable, most of all where that element is among its competing phases.", "r²SCAN can give a metal moments that are too large, or that the real one lacks, and can choose the wrong order."], "structure": {"cell": {"a": 4.812, "c": 8.795}, "sites": [["Sc", "4f", "1/3", "2/3", 0.0782], ["Co", "6h", 0.8301, 0.6602, 0.25], ["Pd", "2a", 0, 0, 0]], "relaxed_in": "r²SCAN", "starting_structure": "a calculated one from the Alexandria database"}, "values": {"mean_charges_e": {"Sc": 1.51, "Co": -0.58, "Pd": -1.29}, "mean_basin_volumes_Å3": {"Sc": 11.0, "Co": 15.2, "Pd": 20.7}}, "ground_state": {"method": "r²SCAN", "program": "our DFT code", "energy_above_hull_meV_per_atom": 32, "magnetic_order": "ferromagnetic"}, "run_times": {"this_property": ["Our DFT code, r²SCAN single point with Bader charges (12 atoms, 600 k-points, spin-polarised): 29 s on 16 vCPUs (Intel Xeon)."]}}